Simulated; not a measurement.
{"formula": "Pb2VO2F5", "space_group": "P-1", "property": "orbital make-up of the electronic states", "method": {"name": "r²SCAN, with Löwdin's projections of the states", "program": "our DFT code", "known_error": "In our tests on 61 crystals, our DFT code and VASP agreed within 0.05 eV on a centre and 1 point on a share nine times in ten, but another choice of orbitals often changes a share by 10 to 60% of itself, and typically moves a centre by 0.1 eV, or by 0.3 for an early metal's d and 0.7 for a metal's p."}, "notes": ["Our DFT code projects the states on free atoms' orbitals, made orthogonal by Löwdin's method, and our own script averages over energy, so counts and shares are approximate.", "A shell's centre is the mean energy of the middle 80% of its filled states, over all its element's atoms, and its marks are the means around their 10% and 90% points. Its count includes its share of the bonds, so a formally empty shell has one too.", "What a shell has below the lowest energy that is counted, as in the 2s bands of N, O and F, is left out, so its count can be short.", "Energies are from the valence-band top, and states are counted down to −12 eV, or −17 for Pb 6s. A shell may have gaps between its marks, so its centre is a mean and needn't be a level. Weight in a distant band can pull a mark far out, and the centre too.", "The shares of the highest filled and the lowest empty state are means over any states that are degenerate with them. Those within 0.3 eV can differ, since a flatter band nearby can outweigh that state.", "The rest of the states lies in shells that aren't named, such as most elements' outer s, or in no orbital, as between the atoms. Most metals' empty p shells aren't projected on, so their neighbours' counts and shares take in part of that weight.", "These states are calculated without spin–orbit coupling, which would split Pb 6p.", "The remaining notes are on the crystal's structure and ground state.", "In our tests on thirteen oxides of pentavalent V, the gap in r²SCAN was from 13% narrower than the measured one to 30% wider, and more often wider."], "structure": {"cell": {"a": 5.738, "b": 7.319, "c": 8.232, "alpha": 100.53, "beta": 109.45, "gamma": 109.98}, "sites": [["Pb", "2i", 0.0133, 0.241, 0.3899], ["Pb", "2i", 0.2976, 0.7892, 0.2382], ["V", "2i", 0.3907, 0.3091, 0.0929], ["O", "2i", 0.0855, 0.2336, 0.0904], ["O", "2i", 0.4697, 0.8236, 0.8021], ["F", "2i", 0.1405, 0.5981, 0.4105], ["F", "2i", 0.2678, 0.015, 0.4959], ["F", "2i", 0.2715, 0.149, 0.851], ["F", "2i", 0.2863, 0.5225, 0.9563], ["F", "2i", 0.452, 0.4489, 0.703]], "relaxed_in": "r²SCAN", "starting_structure": "a measured one from the Crystallography Open Database"}, "values": {"filled_shells": {"Pb 6s": {"electrons_per_atom": 1.9, "centre_eV": -4.69, "lower_mark_eV": -6.9, "upper_mark_eV": -0.5}, "Pb 6p": {"electrons_per_atom": 0.7, "centre_eV": -3.62, "lower_mark_eV": -4.9, "upper_mark_eV": -1.7}, "V 3d": {"electrons_per_atom": 2.8, "centre_eV": -3.59, "lower_mark_eV": -5.0, "upper_mark_eV": -1.5}, "O 2p": {"electrons_per_atom": 4.6, "centre_eV": -2.28, "lower_mark_eV": -4.3, "upper_mark_eV": -0.8}, "F 2p": {"electrons_per_atom": 5.6, "centre_eV": -3.27, "lower_mark_eV": -5.1, "upper_mark_eV": -1.7}}, "shares_within_0.3_eV_of_the_valence_band_top_percent": {"O 2p": 43, "F 2p": 26, "Pb 6s": 26, "V 3d": 2, "Pb 6p": 2, "the rest": 1}, "shares_within_0.3_eV_of_the_conduction_band_bottom_percent": {"V 3d": 72, "O 2p": 14, "F 2p": 8, "Pb 6p": 4, "the rest": 2}, "shares_of_the_highest_filled_state_percent": {"O 2p": 45, "Pb 6s": 27, "F 2p": 25, "Pb 6p": 2, "V 3d": 1, "the rest": 1}, "shares_of_the_lowest_empty_state_percent": {"V 3d": 71, "O 2p": 12, "Pb 6p": 8, "F 2p": 6, "the rest": 3}}, "ground_state": {"method": "r²SCAN", "program": "our DFT code", "energy_above_hull_meV_per_atom": 0, "magnetic_order": "none"}, "run_times": {"this_property": ["Our DFT code, r²SCAN single point with density of states (20 atoms, 80 k-points, 864-point k-mesh for the density of states): 83 s on 16 vCPUs (AMD EPYC)."]}}